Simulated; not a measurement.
{"material": "amorphous Si₅₂B₄₈ oxynitride with 21% N", "family": "silicate glasses and oxynitrides", "design": {"base": "B", "second": "Si", "second_percent": 52, "third": null, "third_percent": 0, "fourth": null, "fourth_percent": 0, "nitrogen": 21}, "nominal_atomic_percent": {"B": 18.51, "N": 12.9, "O": 48.53, "Si": 20.06}, "method": "One cell of this glass, which learned potentials quenched from the melt and DFT then relaxed. One cell's values scatter about the glass's. Springs kept the hot anions from pairing. So fast a quench leaves more disorder than a real glass has, and the composition may really crystallise or unmix. VASP then calculated the cells in r²SCAN+rVV10 at one k-point, without spin. A learned potential proposes how the ions follow a strain or a field, and directions in which it slides are pinned. That can leave one cell's modulus a fifth too high. The moduli are Voigt's averages, an upper bound. Neighbours are counted within 1.32 times the cation's usual distance to its three nearest anions, and their means are over the cations. The mean bond length averages each kind of bond's median. The formation energy is from the elements' crystals and molecules, with no correction. The electrons' responses are plain r²SCAN's. The spectrum is of independent electrons on a finer mesh, with the empty bands raised by HSE06's shift. Tauc's line is fitted where α is 30,000 to 200,000 per cm, and no gap is given where it ends well below the cells' lowest transitions. The index is at 633 nm, from ε∞ in a finite field, with that spectrum's dispersion.", "check_against_measurements": {"summary": "Against measurements on dense films and bulk glasses of oxides and oxynitrides, this method's mean error, and its root-mean-square error in a change, were: density 1% low and 5% (45 cases); Young's modulus 18% low and 21% (29 cases); index 1% high and 3% (34 cases); dielectric constant κ 3% low and 37% (76 cases); Tauc gap 13% low and 23% (31 cases, and 1 with no value). Over amorphous materials of all sorts, they were 1% high and 2% for 50 bond lengths, and 1% high and 13% for 53 coordination numbers. No formation energy or thermal conductivity was compared.", "properties": {"density": {"bar": "met", "least_change_taken_as_resolved": "12%"}, "Young's modulus": {"bar": "missed, with an error in a change of 21% (23% among films), against a bar of 11% and 64% for predicting no change", "least_change_taken_as_resolved": "26%"}, "refractive index": {"bar": "missed, with an error in a change of 4.1% among films, against a bar of 3.5% and 19% for predicting no change", "least_change_taken_as_resolved": "7%"}, "dielectric constant κ": {"bar": "missed, with an error in a change of 37% (45% among films), against a bar of 15% and 90% for predicting no change", "least_change_taken_as_resolved": "57%"}, "Tauc gap": {"bar": "missed, with an error in a change of 23%, against a bar of 9% and 39% for predicting no change", "least_change_taken_as_resolved": "26%"}, "mean bond length": {"bar": "missed, with an error in a change of 2.7% among films, against a bar of 2% and 22% for predicting no change", "least_change_taken_as_resolved": "4%"}, "mean coordination number": {"bar": "missed, with an error in a change of 13% (15% among films), against a bar of 10% and 69% for predicting no change", "least_change_taken_as_resolved": "17%"}}}, "caution": "Some of these results are doubtful; see the notes after them.", "atoms_in_the_cell": {"B": 19, "N": 13, "O": 49, "Si": 20}, "density_g_per_cm3": 2.005, "youngs_modulus_gpa": 55.064, "mean_coordination": 3.41, "mean_bond_length_angstrom": 1.54, "formation_energy_ev_per_atom": -2.317, "static_dielectric_constant": 3.859, "refractive_index": 1.522, "tauc_gap_ev": 6.129, "bulk_modulus_gpa": 32.218, "shear_modulus_gpa": 22.657, "electronic_dielectric_constant": 2.282, "hse06_gap_between_levels_at_gamma_ev": 5.829, "failures": [], "structure_from_the_learned_potential": {"cubic_cell_side_angstrom": 11.29, "positions_angstrom": {"B": [[4.733, 3.374, 7.255], [5.221, 1.364, 2.324], [7.678, 1.437, 10.017], [0.235, 9.509, 8.857], [9.533, 5.826, 2.604], [2.37, 2.751, 10.778], [11.25, 10.712, 11.168], [4.054, 0.935, 10.675], [6.33, 3.653, 1.655], [0.892, 6.61, 9.137], [1.13, 7.915, 7.098], [3.589, 11.24, 3.317], [6.786, 3.9, 10.356], [11.161, 4.969, 10.828], [11.051, 9.818, 3.672], [2.983, 4.693, 6.391], [6.163, 8.387, 8.827], [11.189, 1.581, 6.808], [6.298, 6.053, 8.915]], "N": [[9.74, 1.796, 6.75], [6.875, 4.269, 0.453], [2.83, 5.585, 5.511], [11.273, 10.019, 9.979], [10.8, 6.223, 3.214], [6.286, 7.025, 1.03], [3.272, 3.678, 7.287], [5.76, 7.255, 9.535], [0.442, 9.123, 7.555], [0.142, 5.626, 9.78], [6.609, 4.592, 2.735], [6.587, 9.385, 8.173], [9.221, 4.533, 3.163]], "O": [[2.444, 9.103, 0.517], [5.193, 2.22, 7.777], [10.934, 9.537, 5.009], [0.451, 0.381, 6.457], [6.844, 6.226, 7.671], [4.13, 10.481, 4.291], [0.629, 3.768, 3.04], [2.074, 7.236, 3.505], [4.203, 7.879, 4.917], [2.802, 1.163, 8.09], [7.511, 9.695, 1.273], [1.11, 6.976, 1.136], [7.404, 0.735, 11.153], [6.247, 4.813, 9.468], [3.642, 2.247, 10.633], [0.727, 2.587, 7.242], [10.869, 4.264, 0.593], [8.429, 0.877, 9.02], [0.102, 8.857, 2.763], [1.107, 0.029, 0.409], [1.824, 8.043, 5.957], [8.063, 2.982, 4.845], [5.157, 8.996, 0.309], [5.581, 2.541, 1.743], [4.778, 0.417, 9.644], [4.067, 1.219, 3.031], [5.994, 0.263, 2.102], [8.331, 4.108, 7.126], [8.533, 0.699, 2.25], [7.201, 2.714, 9.842], [8.677, 6.375, 1.692], [10.795, 1.915, 1.671], [6.22, 9.508, 5.476], [0.985, 6.736, 7.769], [1.828, 2.951, 0.732], [1.705, 3.052, 9.616], [5.587, 4.231, 6.642], [1.648, 7.53, 9.848], [10.506, 4.038, 5.402], [10.795, 11.093, 3.255], [4.784, 11.014, 7.075], [2.54, 10.733, 2.593], [7.366, 5.458, 5.132], [9.553, 10.494, 7.194], [3.712, 0.144, 0.417], [7.299, 0.324, 6.709], [5.725, 8.794, 3.012], [3.621, 6.807, 0.043], [10.117, 10.882, 0.624]], "Si": [[2.179, 7.589, 0.082], [7.397, 0.033, 1.309], [9.187, 3.234, 6.042], [7.035, 4.982, 6.648], [2.761, 7.143, 4.97], [2.441, 10.631, 0.98], [10.764, 4.58, 3.879], [2.107, 2.625, 8.075], [6.269, 10.351, 6.856], [0.694, 7.333, 2.685], [7.183, 5.675, 1.446], [8.714, 0.573, 7.449], [6.257, 8.699, 1.512], [10.111, 0.498, 1.969], [4.393, 0.851, 8.127], [5.108, 7.417, 11.136], [10.974, 10.226, 6.466], [5.053, 9.155, 4.427], [7.738, 4.341, 3.967], [0.437, 3.192, 1.53]]}}, "structure_relaxed_by_dft": {"cubic_cell_side_angstrom": 11.281, "positions_angstrom": {"B": [[4.727, 3.395, 7.224], [5.21, 1.337, 2.312], [7.646, 1.426, 9.999], [0.289, 9.514, 8.851], [9.515, 5.821, 2.608], [2.398, 2.777, 10.798], [11.265, 10.742, 11.15], [4.089, 0.976, 10.669], [6.322, 3.625, 1.647], [0.806, 6.564, 9.1], [1.134, 7.894, 7.079], [3.616, 11.172, 3.318], [6.755, 3.894, 10.339], [11.11, 4.976, 10.808], [11.048, 9.817, 3.666], [2.947, 4.684, 6.362], [6.169, 8.413, 8.865], [11.179, 1.592, 6.819], [6.277, 6.07, 8.906]], "N": [[9.728, 1.805, 6.756], [6.863, 4.259, 0.446], [2.786, 5.516, 5.418], [0.018, 10.077, 9.946], [10.79, 6.224, 3.219], [6.251, 7.002, 1.037], [3.267, 3.702, 7.29], [5.737, 7.268, 9.54], [0.485, 9.117, 7.543], [0.008, 5.598, 9.712], [6.602, 4.558, 2.733], [6.644, 9.403, 8.227], [9.215, 4.527, 3.176]], "O": [[2.418, 9.106, 0.423], [5.191, 2.225, 7.704], [10.95, 9.537, 5.006], [0.455, 0.393, 6.463], [6.826, 6.256, 7.665], [4.149, 10.426, 4.31], [0.638, 3.776, 3.057], [2.075, 7.25, 3.486], [4.222, 7.805, 4.902], [2.815, 1.185, 8.108], [7.518, 9.662, 1.259], [1.088, 6.98, 1.126], [7.394, 0.726, 11.141], [6.236, 4.821, 9.446], [3.679, 2.292, 10.651], [0.725, 2.595, 7.269], [10.88, 4.285, 0.61], [8.408, 0.876, 9.003], [0.09, 8.855, 2.751], [1.118, 0.055, 0.442], [1.858, 8.007, 5.953], [8.053, 2.983, 4.866], [5.131, 8.99, 0.341], [5.567, 2.515, 1.731], [4.829, 0.478, 9.635], [4.073, 1.175, 3.046], [5.987, 0.235, 2.083], [8.317, 4.138, 7.136], [8.524, 0.692, 2.242], [7.142, 2.697, 9.825], [8.644, 6.37, 1.707], [10.781, 1.938, 1.676], [6.218, 9.435, 5.531], [0.933, 6.71, 7.733], [1.845, 2.968, 0.759], [1.73, 3.076, 9.633], [5.574, 4.266, 6.618], [1.573, 7.477, 9.819], [10.499, 4.051, 5.418], [10.789, 11.095, 3.25], [4.782, 10.975, 7.1], [2.604, 10.636, 2.563], [7.369, 5.469, 5.119], [9.561, 10.485, 7.185], [3.72, 0.162, 0.395], [7.292, 0.305, 6.694], [5.776, 8.776, 3.04], [3.585, 6.798, 0.017], [10.122, 10.899, 0.609]], "Si": [[2.137, 7.58, 0.047], [7.394, 0.012, 1.298], [9.178, 3.251, 6.064], [7.024, 5.011, 6.639], [2.763, 7.102, 4.947], [2.462, 10.615, 0.949], [10.757, 4.588, 3.892], [2.112, 2.647, 8.086], [6.272, 10.317, 6.888], [0.688, 7.335, 2.68], [7.157, 5.654, 1.451], [8.704, 0.567, 7.436], [6.258, 8.677, 1.523], [10.106, 0.513, 1.965], [4.406, 0.864, 8.114], [5.075, 7.414, 11.139], [10.99, 10.218, 6.469], [5.072, 9.098, 4.452], [7.728, 4.329, 3.968], [0.448, 3.207, 1.545]]}}, "notes_on_the_results": {"known_limit": "Over the 6 cells of amorphous Si₅₂B₄₈ oxynitride with 21% N, 17 of the 112 B atoms have only two neighbours. The learned potential's fast quench often leaves such atoms, so boron's coordination here, and the properties that depend on it, needn't be a real glass's."}, "run_times": ["melt and quench on the learned potential PET-MAD-S 1.6 (with VASP's single points, to correct its pressure), 6 runs (99 to 101 atoms): 6,004 to 6,254 s each on 4 vCPUs (AMD EPYC).", "r²SCAN+rVV10 relaxation in VASP, 6 runs (99 to 101 atoms): 400 to 600 s each on 16 vCPUs (AMD EPYC).", "r²SCAN response to a field in VASP, 4 runs (99 to 101 atoms): 588 to 1,836 s each on 16 vCPUs (AMD EPYC, Intel Xeon).", "r²SCAN response to a field in VASP (again, by damped steps, as the Born charges had missed their sum rule), 3 runs (101 atoms): 1,194 to 2,516 s each on 16 vCPUs (AMD EPYC).", "r²SCAN+rVV10 force constants in VASP, 4 runs (99 to 101 atoms): 458 to 644 s each on 16 vCPUs (AMD EPYC).", "r²SCAN+rVV10 elastic constants in VASP, 6 runs (99 to 101 atoms): 647 to 1,406 s each on 16 vCPUs (AMD EPYC, Intel Xeon).", "HSE06 levels in VASP, 4 runs (99 to 101 atoms): 114 to 175 s each on 16 vCPUs (AMD EPYC, Intel Xeon).", "r²SCAN optical spectrum in VASP, 4 runs (99 to 101 atoms): 310 to 719 s each on 16 vCPUs (AMD EPYC, Intel Xeon)."]}